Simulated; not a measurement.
{"formula": "Y2Sc4C3Bi3", "space_group": "C2/c", "property": "Bader charges", "method": {"name": "r²SCAN, with Bader's analysis of the density", "program": "our DFT code", "known_error": "In our tests on over 100 crystals, our DFT code's and VASP's mean charges of an element differed by 0.01 e in the median, and by about 0.3 e at most, in perchlorates, where our DFT code's match a calculation with all the electrons."}, "notes": ["A Bader charge is not an oxidation state: in a salt it's usually smaller, and in an alloy it also counts how the atoms share the space.", "Our own script averages the atoms' charges, and gives any maximum of the density on a bond between two like atoms of a non-metal or metalloid to those atoms.", "Electrons between the atoms, as in an electride, count as an atom's unless the density has a maximum there.", "The values leave out spin–orbit coupling."], "values": {"mean_charges_e": {"Y": 1.71, "Sc": 1.63, "C": -2.31, "Bi": -1.0}, "mean_basin_volumes_Å3": {"Y": 15.5, "Sc": 11.2, "C": 19.9, "Bi": 35.3}}, "structure": {"cell": {"a": 10.621, "b": 6.134, "c": 15.247, "beta": 103.41}, "sites": [["Y", "8f", 0.0515, 0.0821, 0.9082], ["Sc", "8f", 0.1092, 0.4146, 0.0777], ["Sc", "8f", 0.225, 0.4179, 0.4223], ["C", "4c", 0.25, 0.25, 0], ["C", "8f", 0.0867, 0.26, 0.5], ["Bi", "4e", 0, 0.5464, 0.25], ["Bi", "8f", 0.1861, 0.1019, 0.2504]], "relaxed_in": "r²SCAN", "starting_structure": "a calculated one from the Open Quantum Materials Database"}, "ground_state": {"method": "r²SCAN", "program": "our DFT code", "energy_above_hull_meV_per_atom": 77, "magnetic_order": "none"}, "run_times": {"this_property": ["Our DFT code, r²SCAN single point with Bader charges (24 atoms, 192 k-points): 45 s on 16 vCPUs (Intel Xeon)."]}}